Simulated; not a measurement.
{"formula": "TaMoN", "space_group": "P4/nmm", "property": "dilute substitutional solute", "of": {"solute": "Si"}, "method": {"name": "r²SCAN supercell, relaxed in a fixed cell and corrected for its strain", "program": "dft", "known_error": "In pure non-magnetic metals, plain r²SCAN missed 22 measured heats of solution by 0.13 eV on average and up to 0.5, 32 changes of volume by 0.6 Å³ and up to 3.8, with transition metals' the worst, and 18 bindings with a vacancy by 0.07 eV and up to 0.2, and all three heats at saturation were 0.3 to 0.7 eV too high; no compound was checked."}, "notes": ["One atom of Si took the place of one of Mo or Ta or N in a supercell of 60 atoms that repeats every 9.7 Å, and the atoms were relaxed in the fixed cell. Each of three unlike sites was calculated.", "The values leave out spin–orbit coupling."], "structure": {"origin_choice": 2, "cell": {"a": 3.077, "c": 7.813}, "sites": [["Ta", "2c", 0.25, 0.25, 0.1663], ["Mo", "2c", 0.25, 0.25, 0.597], ["N", "2c", 0.25, 0.25, 0.8768]], "relaxed_in": "r²SCAN", "starting_structure": "a measured one from the Crystallography Open Database"}, "values": {"replaces": "Mo", "heat_of_solution_from_its_element_eV": 0.99, "chemical_potential_of_the_replaced_atom_for_that_heat_from_its_element_eV": 0.0, "heat_of_solution_at_saturation_eV": 2.3, "change_of_volume_Å3_per_solute_atom": -2.1}, "ground_state": {"method": "r²SCAN", "program": "dft", "energy_above_hull_meV_per_atom": 19, "magnetic_order": "none"}, "notes_on_the_results": {"notes": ["Its heat of solution on Mo is 0.99 eV, counted from Si (space group Fd-3m). That is for the growth of the host that favours the solute most, with a chemical potential, counted from the element at 0 K, of 0.00 eV for Mo, in equilibrium with elemental Mo. The heat would be 1.38 eV on Ta and 4.01 eV on N, in the growth that favours each. So those differences needn't be site preferences. The Si prefers the site of Mo to that of Ta by 0.39 eV where the host is grown poorest in Mo or Ta, and the site of Mo to that of Ta by 1.43 eV where it is poorest in N. At saturation the heat on Mo is 2.30 eV, with chemical potentials, counted from the elements at 0 K, of −1.32 eV for Si and 0.00 eV for Mo, in equilibrium with elemental Mo and solid Mo₃Si from the Materials Project. The higher the heat at saturation, the less dissolves.", "With the Si on Mo, relaxing moves the nearest atom, N, by 0.15 Å outwards. The Si ends 0.27 Å off the site, and as nearest neighbours has 8 Mo at 2.53 to 3.04 Å, 1 N at 2.60 Å and 4 Ta at 2.99 Å. By the cell's stress and the host's bulk modulus, each atom of Si would shrink the crystal by 2.1 Å³, or 17% of a mean atom's volume. This state has no moments, and no run started with one on the solute.", "On Ta the Si would change the volume by +2.9 Å³, ends 0.84 Å off the site, and has 5 Mo at 2.41 to 2.61 Å and 4 N at 2.61 Å. On N it would change the volume by +13.2 Å³, and has 5 Ta at 2.35 to 2.39 Å and 1 Mo at 2.35 Å.", "No site between the atoms was calculated. Each cell was relaxed again after the Si had been pushed 0.3 Å off its place, so that no symmetry could hold it. That gained no more than 0.02 eV. A lower form may still have been missed. Zero-point motion and the entropy of vibrations are left out."]}, "run_times": {"this_property": ["Choice of a supercell: 3 s on 16 vCPUs (AMD EPYC).", "r²SCAN single point (6 atoms, 2,000 k-points): 20 s on 4 vCPUs (Intel Xeon 6975P-C).", "r²SCAN single point, 2 runs (6 atoms, 2,000 k-points): 19 to 21 s each on 4 vCPUs (AMD EPYC).", "r²SCAN single point, 6 runs (60 atoms): from 38 s (3×3×3 k-mesh, spin-polarised) to 94 s (200 k-points) on 16 vCPUs (AMD EPYC), summing to 6.5 min.", "r²SCAN relaxation in a fixed cell, 9 runs (60 atoms, 3×3×3 k-mesh): from 27 s (4 steps) to 82 s (6 steps) on 16 vCPUs (AMD EPYC), summing to 7.3 min.", "Together these used 3.8 vCPU-hours.", "Its runs, timed or not, include those on the perfect crystal, but not any shared ones behind its elements' energies and its competing phases."]}}